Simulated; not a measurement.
{"formula": "Gd3BiO3", "space_group": "C2/m", "property": "magnetic ordering temperature, exchange couplings and magnons", "method": {"name": "r²SCAN fit to collinear orders' energies, with a classical Monte Carlo", "program": "The DFT code and UppASD 6.0.2", "known_error": "Our tests had too few crystals with such spins to give its error."}, "notes": ["The couplings are from the energies of collinear orders, with the relaxed crystal held. 25 runs were made, in cells of up to 28 atoms. The k-meshes have 40 to 80 points.", "The Curie–Weiss temperature is much rougher than an ordering temperature, and can have the wrong sign where couplings compete.", "With the same couplings, quantum spins S would have mean-field and Curie–Weiss temperatures (S + 1)/S times as large as these classical ones.", "The model leaves out the spins' dipolar energy, which matters where they order at a few kelvin.", "An element's sites are numbered as they come in the structure.", "The values leave out spin–orbit coupling.", "The remaining notes are on the crystal's structure and ground state.", "The ground state's band edges weren't searched for again with spin–orbit coupling, so its gap with that may be too wide. The ground state's two gaps alone don't show whether spin–orbit coupling has inverted the bands.", "r²SCAN can choose the wrong magnetic order, or give one to a crystal that really has none."], "caution": "Some of these results are doubtful; see the notes after them.", "structure": {"cell": {"a": 13.318, "b": 3.953, "c": 11.896, "beta": 118.63}, "sites": [["Gd", "4i", 0.1212, 0, 0.4404], ["Gd", "4i", 0.1292, 0, 0.9025], ["Gd", "4i", 0.347, 0, 0.7952], ["Bi", "4i", 0.3799, 0, 0.3195], ["O", "4i", 0.0626, 0, 0.1958], ["O", "4i", 0.3104, 0, 0.5912], ["O", "4i", 0.339, 0, 0.9873]], "relaxed_in": "r²SCAN", "starting_structure": "a calculated one from the Materials Project"}, "values": {"neel_temperature_K": null}, "ground_state": {"method": "r²SCAN", "program": "dft", "energy_above_hull_meV_per_atom": 8, "magnetic_order": "antiferromagnetic"}, "notes_on_the_results": {"notes": ["The fit is too poor for any of the figures below to be given as a value. Such a misfit comes from couplings of more than two spins, from orbitals that are filled differently in different orders, or from longer couplings than could be fitted.", "They are fitted to E = −Σ J e·e over pairs of unit vectors, so a positive J favours parallel spins. There are 7 couplings, out to 3.9 Å, which take in those of longer bonds. Of the couplings, 2 are too small to tell from none, and taken as none. The fit misses the energies by 1.00 meV per spin, where those energies span 9.2 meV per spin. The spins are Gd1 7.0, Gd2 7.0 and Gd3 7.0 μB, by the orders' net moments.", "The chief couplings in meV, each with the first atom's number of such neighbours and how their spins lie: Gd2–Gd2 −1.76 (2 at 3.53 Å, half opposed); Gd1–Gd3 −1.65 (2 at 3.62 Å, half opposed), −2.63 (1 at 3.83 Å, opposed); Gd2–Gd3 −2.88 (1 at 3.69 Å, opposed); Gd1–Gd2 −1.46 (1 at 3.84 Å, opposed).", "All of one atom's couplings add up to: Gd1 +4.09, Gd2 +4.34, Gd3 +5.51 meV. In such a sum each counts as positive where it favours this order. In the model, parallel spins lie 6.3 meV per spin above this order, with the structure held.", "Cooled in UppASD, the model ends in another collinear order, 1.7 meV per spin below this order. That gain is 42.0% of the cooled state's energy. In that state the Gd2–Gd2 pairs at 3.53 Å that are parallel in this order have a mean cosine of −1.00, and the Gd1–Gd3 pairs at 3.62 Å that are parallel in this order have a mean cosine of −1.00. The gain is under twice what the fit misses its own energies by, so it doesn't show which state is really lower.", "In a classical Monte Carlo (UppASD) the cooled state orders at 18 K, against 31 K in mean field. That state isn't the collinear order that was calculated. The Curie–Weiss temperature is −31 K.", "The remaining notes are on the crystal's structure and ground state.", "At its size, the gap in r²SCAN is typically 20 to 40% too narrow, by our tests, and can be under half the real one."]}, "run_times": {"this_property": ["r²SCAN single point, 25 runs (spin-polarised): from 26 s (14 atoms, 80 k-points) to 4.3 min (28 atoms, 40 k-points) on 16 vCPUs, summing to 40 min.", "UppASD, classical Heisenberg Monte Carlo temperature scan with the model's ground state (12 spins and 24 couplings per cell, supercells of some thousands of spins): 35 s on 16 vCPUs (AMD EPYC).", "Together these used 11 vCPU-hours."]}}